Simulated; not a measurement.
{"subject": "Diffusion of one Cu adatom at a B step (with a triangular microfacet), with Si in every second site of its edge, of Cu(111)", "series": ["Cu adatoms at a B step (with a triangular microfacet) of Cu(111), with a solute in its edge, in which the solute changes"], "substrate": "The cell has Cu₉₄Si₂ and one adatom, in 10.07 × 11.81 Å at 90°, and is 24.2 Å high. It was cut from the fcc crystal (a = 3.561 Å in r²SCAN+rVV10), with close-packed rows along x, and its lowest 48 atoms are held. The slab is the vicinal (3 3 2) face, whose straight steps have no kinks and lie only five or six rows apart. The added element's arrangement is a chosen model, and wasn't compared with others, such as mixed, clustered or misfitted ones. The clean slab was relaxed in each semilocal method, also from one random shake, which found nothing lower by over 0.02 eV. No other reconstruction was tried, whatever the real face does.", "method": {"r²SCAN+rVV10": "Plane-wave PAW in the DFT code, with a cutoff of 450 eV (the middle of a smooth one), 3 × 3 k-points centred on Γ, Gaussian smearing of 0.15 eV extrapolated to zero, and a dipole correction. Sites and saddles were run without spin, unless a test of each found a lower magnetic state. Each site and saddle is converged to 0.03 eV/Å on DFT's own forces, and each saddle's DFT curvature along its path is negative or nearly zero, unless a doubt says otherwise. Forces had an SCF tolerance of 1e-6 eV an atom, which is looser than the default. Each energy had the default, and the program's search for lower electronic states.", "PBEsol": "Converged in the same way at its own lattice constant (+0.1%), with a cutoff of 420 eV. Its points began at r²SCAN+rVV10's, and it had no search of its own for other sites or paths.", "RPBE": "Converged in the same way at its own lattice constant (+3.2%), with a cutoff of 420 eV. Its points began at r²SCAN+rVV10's, and it had no search of its own for other sites or paths.", "search": "The learned potential PET-MAD-S v1.6.0, corrected to this case's 38 r²SCAN+rVV10 points, proposed the structures. From 23 unlike places it found 8 sites and traced 6 paths between sites, and 6 exchanges with one surface atom, of which DFT followed the lowest if it came within about 0.6 eV of the hops. Every energy here is DFT's, but which sites a saddle joins, and the stability of each point in other directions, rest on that corrected potential.", "left_out": "The energies have no zero-point or thermal part, and no spin–orbit coupling. The cell is neutral, and the surface has no defects but those named."}, "known_errors": ["Against 5 measured barriers along steps, r²SCAN+rVV10's median error is 35% (0.27 eV), and against 10 measured Ehrlich–Schwoebel barriers it is 0.15 eV (120% of their mean size), with 0.68 eV the worst. PBEsol's are 39% and 136%, and RPBE's 30% and 98%. Always guessing the median measured value would err by 18% and 0.05 eV (44%), so both miss our marks. It was noticed afterwards that one measured descent probably counts from a trap at the step's brink. Counted so, r²SCAN+rVV10's median error falls to 0.10 eV (85%), which still misses. Real steps have kinks, at which descent can be easier. On flat faces, mostly of metals, r²SCAN+rVV10's barriers have a median error of 26% against 87 measurements, which misses our mark of 20%.", "Against 26 measured adsorption energies of metal atoms, nearly all on metals, r²SCAN+rVV10's median error is 26% (0.53 eV; always guessing the measured median gives 15%), and it binds too strongly in 21. That misses our mark of 10%.", "A harder search from other starts, begun on another potential, was made for 7 random cases of this sort (1 slower one had not ended, and may do worse). It changed none of 27 barriers by over 0.03 eV, and 1 more had a value in only one of the searches. Rearranged structures are only met by chance, and it met one over 0.1 eV below the usual search's lowest in none of those cases.", "In 4 random cases at steps, one more layer with a finer k-mesh and more vacuum changed barriers by a mean of 0.02 eV (4% of their mean size) and at most 0.05 eV, and adsorption energies by a mean of 0.01 eV (1% or less of their mean size) and at most 0.01 eV. It changed one case's Ehrlich–Schwoebel barriers by more, from +0.09 to -0.06 eV by a hop, and from -0.07 to -0.16 by exchange. Wider terraces weren't tried. "], "meanings": "An adsorption energy is from the clean slab and the free atom, and is negative where the atom binds. The terrace's hop runs along the step, between the first and second rows behind the edge's own. A barrier for descending counts from the lowest site at the brink, or from the terrace's if the brink has none. An Ehrlich–Schwoebel barrier is the descent's saddle less that of the terrace's hop. In an exchange the adatom takes the place of an atom of the edge, and pushes it out to the step's foot. Exchange on the terrace and along the foot isn't covered, though on some (100) faces it is the terrace's easier move.", "energies_eV": {"barrier for hopping on the terrace": {"r²SCAN+rVV10": 0.112, "PBEsol": 0.106, "RPBE": 0.108}, "barrier for hopping along the step's foot": {"r²SCAN+rVV10": 0.529, "PBEsol": 0.519, "RPBE": 0.461}, "barrier for descending by a hop": {"r²SCAN+rVV10": 0.355, "PBEsol": 0.346, "RPBE": 0.223}, "Ehrlich–Schwoebel barrier, by a hop": {"r²SCAN+rVV10": 0.344, "PBEsol": 0.297, "RPBE": 0.142}, "barrier for descending by exchange": {"r²SCAN+rVV10": 0.187, "PBEsol": 0.188, "RPBE": 0.246}, "Ehrlich–Schwoebel barrier, by exchange": {"r²SCAN+rVV10": 0.177, "PBEsol": 0.138, "RPBE": 0.164}, "energy at the step's foot, from the terrace": {"r²SCAN+rVV10": -0.657, "PBEsol": -0.662, "RPBE": -0.484}, "adsorption energy at the step's foot": {"r²SCAN+rVV10": -3.817, "PBEsol": -3.765, "RPBE": -2.808}}, "agreement_between_methods": ["The barrier for hopping along the step's foot spans 0.068 eV among these 3 methods, or 14% of their mean size.", "The adsorption energy at the step's foot spans 1.009 eV among these 3 methods, or 29% of their mean size.", "Of descent by a hop and descent by exchange, descent by a hop is lower in RPBE, while descent by exchange is lower in r²SCAN+rVV10 and PBEsol.", "They agree on the sign of each energy that more than one of them gives."], "rates_per_second": {"about": "At 25, 100, 250 and 400 °C, for crossing one copy of that saddle from the site that its barrier counts from, by transition-state theory with no tunnelling or recrossing. Every method takes r²SCAN+rVV10's prefactors, which treat the adatom alone, on a held slab, as a quantum harmonic oscillator. The prefactors haven't been checked against measurements, and an error of 0.1 eV in a barrier changes a rate 49-fold at 25 °C and 5.6-fold at 400 °C.", "hopping on the terrace": {"prefactor": "2.2e12, 2.2e12, 2.2e12, 2.2e12 (from vibrations of 2.7, 2.9 and 5.8 THz at the site, and 3.5 and 5.8 THz across the saddle)", "note": "The barrier is under 3 kT from 250 °C in r²SCAN+rVV10, PBEsol and RPBE. The motion is then no longer by separate hops, and the rate is only a scale.", "r²SCAN+rVV10": "2.8e10, 6.8e10, 1.9e11, 3.2e11", "PBEsol": "3.6e10, 8.2e10, 2.1e11, 3.6e11", "RPBE": "3.3e10, 7.7e10, 2.0e11, 3.4e11", "fastest_over_slowest": "1.3, 1.2, 1.1, 1.1"}, "hopping along the step's foot": {"prefactor": "2.5e12, 2.5e12, 2.5e12, 2.5e12 (from vibrations of 2.8, 4.5 and 5.3 THz at the site, and 4.7 and 5.6 THz across the saddle)", "r²SCAN+rVV10": "2.9e3, 1.8e5, 2.0e7, 2.8e8", "PBEsol": "4.3e3, 2.5e5, 2.5e7, 3.3e8", "RPBE": "4.1e4, 1.5e6, 9.1e7, 8.9e8", "fastest_over_slowest": "14, 8.3, 4.5, 3.2"}, "descending by a hop": {"prefactor": "2.2e12, 2.2e12, 2.2e12, 2.2e12 (from vibrations of 2.6, 3.3 and 5.9 THz at the site, and 4.0 and 5.8 THz across the saddle)", "r²SCAN+rVV10": "2.2e6, 3.5e7, 8.3e8, 4.8e9", "PBEsol": "3.1e6, 4.6e7, 1.0e9, 5.6e9", "RPBE": "3.7e8, 2.1e9, 1.6e10, 4.7e10", "fastest_over_slowest": "1.7e2, 61, 19, 9.7"}, "descending by exchange": {"prefactor": "2.2e12, 2.2e12, 2.2e12, 2.2e12 (assumed to be that for hopping on the terrace, so these rates may be tenfold off or more)", "r²SCAN+rVV10": "1.5e9, 6.6e9, 3.5e10, 8.8e10", "PBEsol": "1.5e9, 6.4e9, 3.4e10, 8.7e10", "RPBE": "1.5e8, 1.1e9, 9.5e9, 3.2e10", "fastest_over_slowest": "9.9, 6.3, 3.7, 2.8"}}, "sites_and_saddles_in_r²SCAN+rVV10": {"terrace site": {"nearest_neighbours_A": "1 Cu at 2.33, 1 Cu at 2.35, 1 Cu at 2.36", "distance_beyond_the_edge's_row_A": -2.93, "height_over_the_edge's_row_A": 1.82, "most_displaced_atom_of_the_slab": "Cu, by 0.05 Å", "adatom's_Bader_charge_e": 0.05, "adatom's_Hirshfeld_moment_muB": 0.0, "change_in_the_work_function_eV": -0.32, "atoms_around_the_adatom_A": "Cu 0.00 0.00 0.00; Cu 0.00 -1.08 -2.06; Cu 1.29 1.11 -1.63; Cu -1.29 1.11 -1.63; Cu 2.51 -1.05 -2.00; Cu -2.51 -1.05 -2.00; Cu 0.00 3.20 -1.27; Cu 1.25 0.03 -3.91; Cu -1.26 0.03 -3.91; Cu 0.00 2.19 -3.55; Cu 1.26 -3.19 -2.40; Cu -1.26 -3.19 -2.40"}, "saddle on the terrace": {"energy_over_the_terrace_site_eV": 0.112, "nearest_neighbours_A": "1 Cu at 2.28, 1 Cu at 2.32, 1 Cu at 2.58", "distance_beyond_the_edge's_row_A": -3.2, "height_over_the_edge's_row_A": 1.82, "most_displaced_atom_of_the_slab": "Cu, by 0.12 Å", "adatom's_Bader_charge_e": 0.06, "adatom's_Hirshfeld_moment_muB": 0.0, "change_in_the_work_function_eV": -0.3, "adatom's_rough_share_of_the_motion_along_the_path": 0.93, "atoms_around_the_adatom_A": "Cu 0.00 0.00 0.00; Cu -0.46 -0.85 -2.07; Cu 0.87 1.40 -1.62; Cu -1.64 1.30 -1.51; Cu 2.04 -0.77 -1.90; Cu -2.95 -0.79 -1.96; Si -0.43 3.42 -1.35; Cu 0.83 -2.94 -2.35; Cu 3.37 1.36 -1.59; Cu 0.83 0.29 -3.88; Cu -1.70 -2.94 -2.36"}, "site at the brink": {"energy_over_the_terrace_site_eV": 0.101, "nearest_neighbours_A": "1 Si at 2.25, 1 Cu at 2.34, 1 Cu at 2.40", "distance_beyond_the_edge's_row_A": -0.68, "height_over_the_edge's_row_A": 1.71, "most_displaced_atom_of_the_slab": "Si, by 0.12 Å", "adatom's_Bader_charge_e": -0.05, "adatom's_Hirshfeld_moment_muB": 0.0, "change_in_the_work_function_eV": -0.39, "atoms_around_the_adatom_A": "Cu 0.00 0.00 0.00; Si -1.14 0.96 -1.68; Cu 0.24 -1.19 -2.00; Cu 1.55 0.98 -1.55; Cu -2.29 -1.15 -1.91; Cu 2.74 -1.16 -1.92; Cu 0.20 2.12 -3.34; Cu -1.03 -0.06 -3.86; Cu -3.59 0.98 -1.57; Cu 1.48 -0.04 -3.84; Cu -1.04 -3.30 -2.32"}, "saddle of the descent by a hop": {"energy_over_the_terrace_site_eV": 0.457, "nearest_neighbours_A": "1 Si at 2.20, 1 Cu at 2.32", "distance_beyond_the_edge's_row_A": 0.85, "height_over_the_edge's_row_A": 1.44, "most_displaced_atom_of_the_slab": "Si, by 0.18 Å", "adatom's_Bader_charge_e": -0.1, "adatom's_Hirshfeld_moment_muB": 0.0, "change_in_the_work_function_eV": -0.39, "adatom's_rough_share_of_the_motion_along_the_path": 0.97, "atoms_around_the_adatom_A": "Cu 0.00 0.00 0.00; Si -1.29 -0.66 -1.65; Cu 1.58 -0.59 -1.59; Cu 0.14 -2.66 -1.93; Cu 0.14 0.55 -3.32; Cu -3.70 -0.60 -1.57; Cu -2.39 -2.73 -1.93; Cu -2.38 0.59 -3.37"}, "saddle of the descent by exchange": {"energy_over_the_terrace_site_eV": 0.289, "nearest_neighbours_A": "1 Si at 2.19, 1 Cu at 2.36, 1 Cu at 2.39, 1 Cu at 2.81", "distance_beyond_the_edge's_row_A": -0.8, "height_over_the_edge's_row_A": 1.41, "most_displaced_atom_of_the_slab": "Si, by 0.78 Å", "adatom's_Bader_charge_e": -0.11, "adatom's_Hirshfeld_moment_muB": 0.0, "change_in_the_work_function_eV": -0.22, "adatom's_rough_share_of_the_motion_along_the_path": 0.28, "atoms_around_the_adatom_A": "Cu 0.00 0.00 0.00; Si 0.07 1.74 -1.33; Cu -1.22 -1.19 -1.64; Cu 1.32 -1.16 -1.62; Cu -2.32 1.00 -1.23; Cu 2.46 1.01 -1.24; Cu 0.05 0.05 -3.47; Cu 0.06 -3.27 -2.00; Cu -1.26 2.20 -3.14; Cu 1.38 2.20 -3.15; Cu -3.72 -1.09 -1.61"}, "site at the step's foot": {"energy_over_the_terrace_site_eV": -0.657, "nearest_neighbours_A": "1 Si at 2.35, 1 Cu at 2.35, 1 Cu at 2.41, 1 Cu at 2.50, 1 Cu at 2.55", "distance_beyond_the_edge's_row_A": 2.02, "height_over_the_edge's_row_A": -0.12, "most_displaced_atom_of_the_slab": "Cu, by 0.15 Å", "adatom's_Bader_charge_e": 0.01, "adatom's_Hirshfeld_moment_muB": 0.0, "change_in_the_work_function_eV": -0.09, "atoms_around_the_adatom_A": "Cu 0.00 0.00 0.00; Si -1.03 -2.09 -0.26; Cu 0.25 -0.90 -2.16; Cu -1.04 1.32 -1.73; Cu 1.51 -1.98 -0.22; Cu 1.47 1.26 -1.66; Cu -2.27 -0.85 -2.00; Cu 2.78 -0.85 -2.02; Cu 0.23 3.40 -1.32; Cu -1.02 -3.03 -2.52; Cu -3.55 -2.01 -0.22; Cu -1.03 0.18 -4.00; Cu -3.55 1.29 -1.71; Cu 0.23 -4.12 -0.60"}, "saddle along the step's foot": {"energy_over_the_terrace_site_eV": -0.128, "nearest_neighbours_A": "1 Cu at 2.27, 1 Cu at 2.32, 2 Cu at 2.54", "distance_beyond_the_edge's_row_A": 2.16, "height_over_the_edge's_row_A": -0.12, "most_displaced_atom_of_the_slab": "Cu, by 0.19 Å", "adatom's_Bader_charge_e": 0.11, "adatom's_Hirshfeld_moment_muB": 0.0, "change_in_the_work_function_eV": -0.12, "adatom's_rough_share_of_the_motion_along_the_path": 0.94, "atoms_around_the_adatom_A": "Cu 0.00 0.00 0.00; Cu 0.00 1.26 -1.89; Cu 0.00 -2.31 -0.20; Cu -1.25 -0.98 -1.98; Cu 1.25 -0.98 -1.98; Cu 2.50 1.16 -1.71; Cu -2.50 1.16 -1.71; Si -2.51 -2.26 -0.32; Si 2.51 -2.26 -0.32; Cu -1.27 3.29 -1.37; Cu 1.27 3.29 -1.37; Cu 0.00 0.02 -4.01; Cu 0.00 -3.18 -2.52"}}, "clean_surface": {"work_function_eV": {"r²SCAN+rVV10": 4.87, "PBEsol": 4.86, "RPBE": 4.57}}, "free_atom": {"moment_muB": {"r²SCAN+rVV10": 1.0, "PBEsol": 1.0, "RPBE": 1.0}}, "run_times": ["r²SCAN+rVV10 relaxation of a bulk metal in the DFT code (1 atoms): 8 s on 8 vCPUs (AMD EPYC).", "r²SCAN+rVV10 relaxation of a clean slab (96 atoms): 871 s on 16 vCPUs (AMD EPYC).", "search for sites and paths on the learned potential PET-MAD-S v1.6.0 (97 atoms): 935 s on 8 vCPUs (AMD EPYC).", "r²SCAN+rVV10 single points that steer the search in the DFT code, 6 runs (97 atoms): 232 to 361 s each on 16 vCPUs (AMD EPYC).", "search for sites and paths on the learned potential PET-MAD-S v1.6.0, corrected to the DFT points so far, 3 runs (97 atoms): 628 to 910 s each on 8 vCPUs (AMD EPYC).", "r²SCAN+rVV10 points that settle a minimum, and its search for lower states, in the DFT code, 4 runs (97 atoms): 801 to 1,571 s each on 16 vCPUs (AMD EPYC, Intel Xeon).", "r²SCAN+rVV10 points that settle a saddle, and its search for lower states, in the DFT code, 5 runs (97 atoms): 888 to 1,615 s each on 16 vCPUs (AMD EPYC, Intel Xeon).", "r²SCAN+rVV10 single point of a clean slab, with the search for lower states, in the DFT code (96 atoms): 1,020 s on 16 vCPUs (AMD EPYC).", "r²SCAN+rVV10 states of a free atom in the DFT code (1 atoms): 31 s on 8 vCPUs (AMD EPYC).", "r²SCAN+rVV10 single points for the adatom's vibrations in the DFT code, 6 runs (97 atoms): 311 to 419 s each on 16 vCPUs (AMD EPYC).", "PBEsol relaxation of a bulk metal in the DFT code (1 atoms): 7 s on 8 vCPUs (AMD EPYC).", "PBEsol relaxation of a clean slab, 2 runs (96 atoms): 90 to 443 s each on 16 vCPUs (AMD EPYC).", "PBEsol single point of a clean slab, with the search for lower states, in the DFT code (96 atoms): 624 s on 16 vCPUs (AMD EPYC).", "PBEsol states of a free atom in the DFT code (1 atoms): 11 s on 8 vCPUs (AMD EPYC).", "PBEsol points that settle a minimum, and its search for lower states, in the DFT code, 3 runs (97 atoms): 382 to 502 s each on 16 vCPUs (AMD EPYC).", "PBEsol points that settle a saddle, and its search for lower states, in the DFT code, 5 runs (97 atoms): 456 to 567 s each on 16 vCPUs (AMD EPYC).", "RPBE relaxation of a bulk metal in the DFT code (1 atoms): 6 s on 8 vCPUs (AMD EPYC).", "RPBE relaxation of a clean slab, 2 runs (96 atoms): 75 to 532 s each on 16 vCPUs (AMD EPYC).", "RPBE single point of a clean slab, with the search for lower states, in the DFT code (96 atoms): 536 s on 16 vCPUs (AMD EPYC).", "RPBE states of a free atom in the DFT code (1 atoms): 11 s on 8 vCPUs (AMD EPYC).", "RPBE points that settle a minimum, and its search for lower states, in the DFT code, 3 runs (97 atoms): 460 to 688 s each on 16 vCPUs (AMD EPYC).", "RPBE points that settle a saddle, and its search for lower states, in the DFT code, 5 runs (97 atoms): 405 to 640 s each on 16 vCPUs (AMD EPYC)."]}